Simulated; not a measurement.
{"formula": "ScHf3Zn8", "space_group": "P3m1", "property": "Bader charges", "method": {"name": "r²SCAN, with Bader's analysis of the density", "program": "our DFT code", "known_error": "In our tests on over 100 crystals, our DFT code's and VASP's mean charges of an element differed by 0.01 e in the median, and by about 0.3 e at most, in perchlorates, where our DFT code's match a calculation with all the electrons."}, "notes": ["Sites are numbered by element in the order of the structure's list, and are given only where an element's atoms differ by 0.05 e or more.", "A Bader charge is not an oxidation state: in a salt it's usually smaller, and in an alloy it also counts how the atoms share the space.", "Our own script averages the atoms' charges, and gives any maximum of the density on a bond between two like atoms of a non-metal or metalloid to those atoms.", "Electrons between the atoms, as in an electride, count as an atom's unless the density has a maximum there.", "The values leave out spin–orbit coupling.", "The remaining notes are on the crystal's structure and ground state.", "r²SCAN can give a metal moments that are too large, or that the real one lacks, and can choose the wrong order."], "caution": "The crystal's structure or ground state is in some doubt; see the notes after the results.", "structure": {"cell": {"a": 5.189, "c": 8.353}, "sites": [["Sc", "1a", 0, 0, 0], ["Hf", "1a", 0, 0, 0.3742], ["Hf", "1b", "1/3", "2/3", 0.5001], ["Hf", "1b", "1/3", "2/3", 0.8645], ["Zn", "1c", "2/3", "1/3", 0.4331], ["Zn", "1c", "2/3", "1/3", 0.9335], ["Zn", "3d", 0.495, 0.505, 0.1847], ["Zn", "3d", 0.8376, 0.1624, 0.684]], "relaxed_in": "r²SCAN", "starting_structure": "a calculated one from the Alexandria database"}, "values": {"mean_charges_e": {"Sc": 1.41, "Hf": 1.05, "Zn": -0.57}, "charges_of_unlike_sites_e": {"Zn1": -0.51, "Zn2": -0.59, "Zn3": -0.59, "Zn4": -0.57}, "mean_basin_volumes_Å3": {"Sc": 12.0, "Hf": 17.3, "Zn": 16.4}}, "ground_state": {"method": "r²SCAN", "program": "our DFT code", "energy_above_hull_meV_per_atom": 26, "magnetic_order": "ferromagnetic", "kind_of_order_is_decided_in_this_method": false}, "notes_on_the_results": {"notes": ["The remaining notes are on the crystal's structure and ground state.", "The magnetic order is undecided, since the lowest states are too close to rank with confidence."]}, "run_times": {"this_property": ["Our DFT code, r²SCAN single point with Bader charges (12 atoms, 576 k-points, spin-polarised): 83 s on 16 vCPUs (AMD EPYC)."]}}